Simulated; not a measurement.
{"formula": "Ca2Pd3InGe4", "space_group": "P-4m2", "property": "optical response and colour of a metal", "method": {"name": "r²SCAN", "program": "dft", "known_error": "In our tests on 21 metals, its reflectance near 633 nm missed the measured one by 4 percentage points in the median, but by 19 to 28 in copper, TiN and AuAl₂, and in an earlier test by 38 in VN."}, "notes": ["The spectrum is that of independent particles, without local fields or spin–orbit coupling. The free electrons' damping isn't calculated, but taken as 0.1 eV. The transitions between bands are smeared by 0.1 eV, and their lifetimes, which would smooth peaks and dips, are left out.", "A reflectance is a flat surface's at normal incidence, and the colour is that of its mirror reflection in daylight. They and ε are means over polarisations. The film is free-standing and has that mean ε, and the sunlight is AM1.5G. The sphere is far smaller than the wavelength, and a value for a range is a mean over photon energy. The dip is the lowest clear local minimum from 390 to 750 nm, and its place is only rough.", "The lowest plasmon is taken as the first energy at which ε₁ rises through zero with an ε₂ under 2, or under 5 if that zero is sharp. The strongest peak of energy loss can lie far higher. Over 8 eV ε₁ often grazes zero, so the plasmon can be many eV wide, and another zero could have counted. Its energy hasn't been tested against measurement."], "structure": {"cell": {"a": 4.235, "c": 10.972}, "sites": [["Ca", "2g", 0, 0.5, 0.2582], ["Pd", "1a", 0, 0, 0], ["Pd", "2g", 0, 0.5, 0.6256], ["In", "1b", 0.5, 0.5, 0], ["Ge", "1c", 0.5, 0.5, 0.5], ["Ge", "1d", 0, 0, 0.5], ["Ge", "2g", 0, 0.5, 0.8483]], "relaxed_in": "r²SCAN", "starting_structure": "a calculated one from the Alexandria database"}, "values": {"unscreened_plasma_energy_of_free_electrons_eV": 4.99, "least_unscreened_plasma_energy_over_polarisations_eV": 4.0, "polarisation_of_plasmon_and_onset": "across c", "lowest_plasmon_eV": 13.51, "interband_onset_eV": null, "reflectance_percent": {"450 nm": 36, "550 nm": 47, "633 nm": 59, "650 nm": 61}, "permittivity_at_633_nm": {"ε1": -6.4, "ε2": 10}, "dip_in_reflectance": {"wavelength_nm": 460, "reflectance_percent": 36}, "interband_ε2": {"0.5 eV": 76, "0.75 eV": 39, "1 eV": 25, "1.25 eV": 20, "1.5 eV": 16, "2 eV": 9.7, "3 eV": 11, "5 eV": 7.0}, "plasmonic_quality_−ε1/ε2_at_633_nm": 0.62, "colour_CIELAB": {"L*": 75, "a*": 7, "b*": 13, "C*": 15}, "sunlight_absorbed_by_an_opaque_piece_percent": 38, "daylight_through_a_10_nm_film_percent": 44, "width_of_hyperbolic_range_eV": 0.0, "absorption_of_a_small_sphere_in_water_um2_per_um3": {"400 to 700 nm": 24, "700 to 1350 nm": 6.1}, "mean_interband_ε2_from_800_to_2500_nm": 31}, "ground_state": {"method": "r²SCAN", "program": "dft", "energy_above_hull_meV_per_atom": 56, "magnetic_order": "none"}, "notes_on_the_results": {"notes": ["The free electrons' plasma energy is 4.99 eV (5.4 across c and 4.0 along c). The plasmon is given for light polarised across c, where the crystal conducts best. That polarisation's ε₁ first rises through zero at 2.47 eV, but with an ε₂ of 7.8 that is too damped to count as a plasmon. The lowest zero that is sharp, or has little loss, is the plasmon at 13.51 eV.", "Up to 8 eV, the mean ε₂ of the transitions between bands has a local peak of 11 at 3.1 eV. For light polarised across c, the ε₂ of the transitions between bands is already over 1 at 0.3 eV, the lowest energy that is looked at, so no onset is given. A clear window, in which it stays under 1 just above the plasmon, is looked for only where the plasmon lies under 5 eV.", "At 633 nm, depending on the polarisation, it reflects 60% across c and 57% along c, a contrast of 3 points.", "Between 0.5 and 5 eV, a small sphere of it in water absorbs with its most prominent peak at 2.35 eV, where its cross-section for each volume is 30 μm² per μm³ and ε is −1.5 + 7.6i for the polarisation that absorbs most. By 5 eV that cross-section has risen further, to 65. The sphere's plasmon needs ε₁ near −3.5 and a small ε₂.", "From 5.52 eV to 6.10 eV, ε₁ is negative for one polarisation and positive for another, and that is the widest of several such stretches. But to count as hyperbolic it has to be larger in size than ε₂ in both, and no such range is 0.05 eV wide. Within that stretch it comes nearest at 5.88 eV, where ε is 0.57 + 6.3i across c and −2.2 + 5.5i along c."]}, "run_times": {"this_property": ["r²SCAN single point with independent-particle optics (10 atoms, 300 k-points, 75-point k-mesh for the optics, 156 bands, k·p interpolation between the k-points): 1.8 min on 4 vCPUs (AMD EPYC)."]}}